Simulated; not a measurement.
{"formula": "CrOF3", "space_group": "P4_1", "property": "band gap", "method": {"name": "HSE06, without phonons or spin–orbit coupling", "program": "dft", "known_error": "In our tests on 44 magnetic insulators of 3d metals, HSE06 missed the measured gap, mostly an edge of absorption, by 0.7 eV on average, and was usually too wide."}, "notes": ["The least direct gap is taken within one spin.", "HSE06's band edges were sought on its k-mesh, at points where the ground state's bands lie at or near their edges, and where its own levels pointed to a narrower gap. So a place that symmetry doesn't fix is usually taken from those bands, and is only rough.", "Excitations within a partly filled d shell can absorb light far below this gap.", "Coordinates of k are in the reciprocal axes of the conventional cell.", "The remaining notes are on the crystal's structure and ground state.", "r²SCAN+U can choose the wrong magnetic order, or give one to a crystal that really has none."], "structure": {"cell": {"a": 5.152, "c": 8.871}, "sites": [["Cr", "4a", 0.0713, 0.3883, 0], ["O", "4a", 0.1827, 0.5792, 0.4143], ["F", "4a", 0.0651, 0.8183, 0.6621], ["F", "4a", 0.0771, 0.6489, 0.1241], ["F", "4a", 0.2944, 0.5554, 0.8768]], "relaxed_in": "r²SCAN+U (U = 1 eV on Cr)", "starting_structure": "a calculated one from the Materials Project"}, "values": {"band_gap_eV": 3.94, "gap_type": "indirect", "valence_top_at": "X", "conduction_bottom_at": "Γ", "least_direct_gap_eV": 4.02, "least_direct_gap_at": "near k = (0.38, 0.05, 0)", "sizes_of_the_largest_moments_within_atomic_spheres_μB": {"Cr": 0.94, "O": 0.3}}, "ground_state": {"method": "r²SCAN+U", "program": "dft", "energy_above_hull_meV_per_atom": 165, "band_gap_eV": 2.05, "magnetic_order": "ferromagnetic"}, "notes_on_the_results": {"notes": ["Both edges belong to the majority spin."]}, "run_times": {"this_property": ["HSE06 single point with band energies (20 atoms, 32 k-points, bands at 1 k-point, spin-polarised): 2.5 min on 16 vCPUs (Intel Xeon)."]}}